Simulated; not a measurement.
{"film": "amorphous In₂O₃", "defect": "one added F", "series": "Added F atoms in amorphous In₂O₃, from site to site", "method": "Plane-wave PAW DFT in our DFT code, at the one k-point (¼, ¼, ¼) and at the film's own fixed lattice. r²SCAN found the structures, with the middle of a smooth cutoff at 330 eV in the searches and then at 540 eV. HSE06, DD-PBE0 and HISS are single points at those structures, at 510 eV. DD-PBE0 has 1/ε∞ = 0.243 of exact exchange, by the film's calculated ε∞, and HISS is a double range-separated hybrid. An even number of electrons was relaxed without spin, and then tested for a lower magnetic state in r²SCAN, but not in the hybrids. \"HSE06, relaxed\" is no single point, but has each structure converged again in HSE06. At each charge DFT relaxed starting structures about the site. Where a first round of those gave a form of the wanted sort, with an even number of electrons, a learned potential proposed more. The lowest form of that sort was taken, which needn't be the lowest in the cell. Where hops were searched, it then settled, step by step, into any lower minimum that it reaches with its charge kept, either over less than 0.2 eV or, if that minimum is no hop away, by a way no higher than its lowest hop. The film wasn't annealed about it. Only the ion F⁻ was searched, between the film's atoms or in the place of an O that it pushes out. The first starts lay within about 3.5 Å of the chosen O, and were followed wherever they relaxed to. A hop moves the defect by over 1.5 Å, or changes which anions are bonded to each other. It keeps its charge all the way, and in r²SCAN has a barrier back of at least 0.15 eV. Ways on which the charge leaves for a band weren't aimed at, and don't count. A move of under 2.5 Å counts only if the ion both loses a metal and gains one. Changing places with an O was hardly searched. A hop may only cross the void that it's in, and leaving that can take several times as much, so the lowest doesn't show how mobile it is. A hop's barrier is r²SCAN's highest saddle over the start, with no zero-point energy or correction for images. Where it has several, those within 0.1 eV of that one were tested too, and some lower ones, as where its prefactor is large. Its rate adds the waiting time over any of them that lengthens the wait by a quarter or more in some method. An untested one may still be the slowest. A rate is along that one way, and counts no time in any minimum but the start. A hop's end may fall further. A single hop may be undone, so these aren't the activation energies of diffusion. Climbing-image nudged elastic bands (NEBs) ran towards the likeliest neighbouring minima. A saddle was sought at each hump, and any that converged was relaxed down both sides, until saddles, or NEBs with no hump, joined the two ends, or a few rounds had run. The lowest hops found are given, with each sort of end in turn. Rates are from harmonic transition-state theory with quantum modes and no thermal expansion, times Skodje and Truhlar's tunnelling factor for a parabolic barrier. A prefactor is one saddle's rate divided by exp(−barrier/kT), so it includes the zero-point energy, which the barrier leaves out. Every method's rate has r²SCAN's prefactor, in which any other mode within 15 cm⁻¹ of zero counts as 15. The modes are the whole cell's, at the lower cutoff. Structures and charges are r²SCAN's. A way that was still unjoined after a few rounds of NEBs was dropped, unless those put it under every joined hop, in which case more were run. In, Ga and Zn count as bonded to O, F or N within 2.65, 2.35 and 2.5 Å, and to Cl within 0.35 more. Two anions are bonded within 2.1 Å, or 2.3 with Cl. A metal's count of O leaves out an added O₂. Its bond to O is broken or made if it passes that length by 0.15 Å on both sides.", "film's_making": "The film is modelled by 7 cubic, periodic and stoichiometric cells of 180 atoms, with no surface and no hydrogen of their own. A learned potential cooled each from a melt, at 30 K/ps from 1,900 to 700 K, at no pressure. Most compositions were cooled more slowly, but those like this one then tend to crystallise. 5 more of this film's cells were dropped for beginning to crystallise. r²SCAN relaxed the cells to zero pressure, though a cube keeps a shear stress of about 1 GPa, and aged them: it put a vacancy (neutral, and +2) or a proton at each O, or a hydride beside each metal atom, relaxed, undid that and relaxed again, and kept any form that was over 0.04 eV lower with no O–O or metal–metal bond. A wider search can still find lower ones. A sputtered or ALD film isn't made so, and its structure may differ.", "known_errors": "At 14 sites of seven such defects in two compositions, r²SCAN's search was repeated with about twice the starts and paths. Two, of F and Cl in an O's place, found lower starts and hadn't ended. Of the others' 14 lowest barriers, eight stayed within 0.05 eV, and six fell, by 3 to 23%, so a lower hop is often missed. Converged again in cells four times as large, in r²SCAN at the lower cutoff, 13 barriers moved by 0.06 eV (root mean square; 4% of their mean), and one of them by about 20%. Another, which moves 26 atoms, didn't converge there. At the same structures, 94 r²SCAN barriers, none of them O₂'s, differed in VASP by 0.05 eV (root mean square; 4% of their mean), and the oxide ion's by 9%. Against the RPA at the same structures, 131 barriers of F, Cl, N₂ and the oxide ion differed by 8% in r²SCAN, 4% in HSE06, 5% in DD-PBE0 and 14% in HISS (root mean squares, over their mean of 1.3 eV). These defects' prefactors weren't tested, and nor was the harmonic approximation.", "lab_check": "We know of no measured barrier or rate that is surely this defect's, so these values are unchecked.", "cell": {"atoms": "In72 O108", "side_Å": 13.46, "film's_density_g/cm³": 6.77}, "site": "cell 1, site 115, an O that was chosen at random, apart from its cell's others", "charges": [{"charge": "−1", "start": {"it_is": "a fluoride ion", "its_anions": [{"atom": "F", "its_metals_(and_how_many_O_each_has)": "In at 2.27 Å (4 O), In at 2.35 Å (5 O), In at 2.37 Å (5 O)", "Bader_charge_e": -0.81}]}, "search": "21 relaxations at neighbouring places, 44 NEBs and 21 saddles, some of which may be the same", "hops": [{"hop": "F moves to another place", "its_move_Å": 3.78, "its_metals": {"kept": "In", "lost": "In2", "gained": "In2"}, "saddles_on_the_way": 2, "film's_change": {"furthest_move": "F by 3.78 Å", "move_over_0.5_Å": "1 F and 6 O", "bonds_broken": "4 In–O", "bonds_made": "4 In–O"}, "saddle": {"its_unstable_mode_moves_most": "F", "its_anions": [{"atom": "F", "its_metals_(and_how_many_O_each_has)": "In at 2.15 Å (5 O), In at 2.27 Å (5 O)", "Bader_charge_e": -0.8}], "atoms_within_3.5_Å_of_the_moving_F_xyz": "F 0.00 0.00 0.00; In 0.31 1.21 1.75; In 1.27 -1.89 0.02; O 1.71 -0.57 1.72; O -1.75 -1.19 -1.50; O -0.66 2.62 0.47; O 2.23 -1.05 -1.69; In 3.04 0.65 -0.97; O 0.10 -2.97 1.52; In -2.68 2.12 0.71; In -3.14 -1.54 -0.04", "imaginary_wavenumber_cm⁻¹": 88}, "end": {"it_is": "a fluoride ion", "its_anions": [{"atom": "F", "its_metals_(and_how_many_O_each_has)": "In at 2.11 Å (4 O), In at 2.24 Å (5 O), In at 2.49 Å (6 O)", "Bader_charge_e": -0.8}]}, "end_over_the_start_eV": {"r²SCAN": 0.37, "HSE06": 0.17, "DD-PBE0": 0.17, "HISS": 0.01, "HSE06, relaxed": 0.15}, "barrier's_range_across_methods": {"eV": 0.11, "percent_of_their_mean": 8}, "zero-point_change_eV": -0.02, "rates": {"100 °C": {"prefactor_THz": 19.0, "log10_of_the_rate_per_second": {"r²SCAN": -4.5, "HSE06": -4.5, "DD-PBE0": -4.5, "HISS": -5.9, "HSE06, relaxed": -4.4}, "range_in_decades": 1.4}, "250 °C": {"prefactor_THz": 19.0, "log10_of_the_rate_per_second": {"r²SCAN": 0.6, "HSE06": 0.6, "DD-PBE0": 0.6, "HISS": -0.4, "HSE06, relaxed": 0.6}, "range_in_decades": 1.0}, "400 °C": {"prefactor_THz": 19.0, "log10_of_the_rate_per_second": {"r²SCAN": 3.4, "HSE06": 3.4, "DD-PBE0": 3.4, "HISS": 2.7, "HSE06, relaxed": 3.5}, "range_in_decades": 0.8}}}], "barriers_of_the_other_hops_that_were_found,_in_r²SCAN_at_the_lower_cutoff_eV": [1.48, 1.84, 1.84, 2.08]}], "note_on_the_runs": "A run of rough relaxations has up to four, with the time of all and the steps of the longest.", "run_times": ["rough r²SCAN relaxations of a search, in our DFT code, 6 runs (181 atoms): 386 to 2,453 s each on 4 vCPUs (AMD EPYC, Intel Xeon).", "rough r²SCAN bands, with their saddles and descents, in our DFT code, 44 runs (181 atoms): 225 to 7,800 s each on 4 vCPUs (AMD EPYC, Intel Xeon).", "r²SCAN relaxation and single point, in our DFT code, 2 runs (181 atoms): 331 to 664 s each on 8 vCPUs (Intel Xeon).", "single points in HSE06, DD-PBE0, HISS, with the search for lower states, in our DFT code, 3 runs (181 atoms): 44 to 62 s each on one H100.", "HSE06 relaxation and single point, in our DFT code, 2 runs (181 atoms): 26 to 33 s each on one H100.", "the whole cell's rough r²SCAN force constants, by finite differences, in our DFT code, 3 runs (181 atoms): 236 to 258 s each on one H100.", "r²SCAN saddle search and single point, in our DFT code (181 atoms): 563 s on 8 vCPUs (Intel Xeon).", "HSE06 saddle search and single point, in our DFT code (181 atoms): 46 s on one H100."]}